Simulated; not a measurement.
{"series": "Zn in the voids of amorphous alloys that are about half Co", "what_changes": "the other metal", "about": "These values are gathered from the members' own records, and the series may have further members that aren't given here. A pair of members is compared in the methods that have both. The methods disagree on it if two put it in opposite orders, each by more than any stated margin, and it's otherwise too close to tell if one is within that margin. Signs are counted likewise. A percentage is null where the mean size is within the margin. Agreement between methods doesn't show that they're right.", "quantities": [{"quantity": "the mean solution energy of an extra atom that was put into a void, against its element, in eV", "methods_and_checks": ["Plane-wave PAW DFT, on paths that a learned potential proposed, in cells of 100 to 120 atoms that learned potentials quenched. The other methods are single points on them, and PBEsol's and RPBE's are scaled to their own volumes. This missed its check. In 16 scored cases in glasses of metals alone, the main method's mean barrier was on average 48% from the measured activation energy of diffusion (Hahn et al., 1987; Dörner and Mehrer, 1991; Sharma et al., 1994; Faupel et al., 2003; Rigoni et al., 2024), and too low in all, where our mark was 20%. So these single hops' barriers and rates shouldn't be taken for those of long-range diffusion. Changes between guests in one glass were off by a mean of 0.18 eV, or 65% of their measured size, and 8 of the 8 over 0.3 eV had the right sign. Ag's mean barrier in CuZr was 32% over a doubtful measurement that we had set aside beforehand. No solution energy was checked. Sites differ, so in nitrides and carbides a case's mean solution energy has a standard error of about 0.24 eV (34% of its typical size), and its mean barrier one of 0.23 eV (18%). In other hosts those are 0.16 eV (26%) and 0.18 eV (16%)."], "members": [{"member": "amorphous Co₅₀Ti₅₀"}, {"member": "amorphous Co₅₀Zr₅₀"}, {"member": "amorphous Co₅₀Ta₅₀"}, {"member": "amorphous Co₅₅W₄₅"}]}, {"quantity": "the mean barrier of the lowest single hop that was found from where it came to rest, in eV", "methods_and_checks": ["Plane-wave PAW DFT, on paths that a learned potential proposed, in cells of 100 to 120 atoms that learned potentials quenched. The other methods are single points on them, and PBEsol's and RPBE's are scaled to their own volumes. This missed its check. In 16 scored cases in glasses of metals alone, the main method's mean barrier was on average 48% from the measured activation energy of diffusion (Hahn et al., 1987; Dörner and Mehrer, 1991; Sharma et al., 1994; Faupel et al., 2003; Rigoni et al., 2024), and too low in all, where our mark was 20%. So these single hops' barriers and rates shouldn't be taken for those of long-range diffusion. Changes between guests in one glass were off by a mean of 0.18 eV, or 65% of their measured size, and 8 of the 8 over 0.3 eV had the right sign. Ag's mean barrier in CuZr was 32% over a doubtful measurement that we had set aside beforehand. No solution energy was checked. Sites differ, so in nitrides and carbides a case's mean solution energy has a standard error of about 0.24 eV (34% of its typical size), and its mean barrier one of 0.23 eV (18%). In other hosts those are 0.16 eV (26%) and 0.18 eV (16%)."], "members": [{"member": "amorphous Co₅₀Ti₅₀"}, {"member": "amorphous Co₅₀Zr₅₀"}, {"member": "amorphous Co₅₀Ta₅₀"}, {"member": "amorphous Co₅₅W₄₅"}]}, {"quantity": "the mean energy at that hop's top, against the guest's element, in eV", "methods_and_checks": ["Plane-wave PAW DFT, on paths that a learned potential proposed, in cells of 100 to 120 atoms that learned potentials quenched. The other methods are single points on them, and PBEsol's and RPBE's are scaled to their own volumes. This missed its check. In 16 scored cases in glasses of metals alone, the main method's mean barrier was on average 48% from the measured activation energy of diffusion (Hahn et al., 1987; Dörner and Mehrer, 1991; Sharma et al., 1994; Faupel et al., 2003; Rigoni et al., 2024), and too low in all, where our mark was 20%. So these single hops' barriers and rates shouldn't be taken for those of long-range diffusion. Changes between guests in one glass were off by a mean of 0.18 eV, or 65% of their measured size, and 8 of the 8 over 0.3 eV had the right sign. Ag's mean barrier in CuZr was 32% over a doubtful measurement that we had set aside beforehand. No solution energy was checked. Sites differ, so in nitrides and carbides a case's mean solution energy has a standard error of about 0.24 eV (34% of its typical size), and its mean barrier one of 0.23 eV (18%). In other hosts those are 0.16 eV (26%) and 0.18 eV (16%)."], "members": [{"member": "amorphous Co₅₀Ti₅₀"}, {"member": "amorphous Co₅₀Zr₅₀"}, {"member": "amorphous Co₅₀Ta₅₀"}, {"member": "amorphous Co₅₅W₄₅"}]}]}